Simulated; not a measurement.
{"formula": "FeTa3(PO4)6", "space_group": "R3", "property": "surface energy and band edges", "of": {"face": "(1 0 -1 4)", "terminations": ["O (out of 3 O), with O at 0.16 Å, 2 O at 0.69 Å, half a plane of P at 0.91 Å, O at 1.79 Å, half a plane of O at 1.88 Å and 2 P at 2.22 Å beneath it as cut", "half a plane of O, with O at 0.23 Å, 2 O at 0.73 Å, half a plane of P at 0.95 Å, 2 O (out of 3 O) at 1.85 Å and 2 P at 2.21 Å beneath it as cut"]}, "method": {"name": "r²SCAN+U (U = 2.5 eV on Fe) on a slab, with HSE06 for the band edges that are marked so", "program": "dft"}, "notes": ["The cut isn't flat, but goes round some atoms.", "The cut breaks 4.7 Ta–O (1.95 to 1.98 Å) and 2.8 Fe–O (1.98 to 2.01 Å) bonds per nm², for the two new faces together.", "The slab's two sides differ, so its energy and stress are their means, and any pair of numbers is in the order of the terminations.", "With a U, the d or f electrons at a face may have several states, and no other was sought.", "The slab is bare and stoichiometric. A learned potential (PET-OMat) chose its cut and starting positions, from which r²SCAN+U relaxed it, with its middle held.", "The values leave out spin–orbit coupling.", "The remaining notes are on the crystal's structure and ground state.", "In our tests on oxides, the gap in r²SCAN with a U missed measured ones by 0.5 eV on average, and was about as often too wide as too narrow.", "r²SCAN+U can choose the wrong magnetic order, or give one to a crystal that really has none."], "caution": "Some of these results are doubtful; see the notes after them.", "structure": {"cell": {"a": 8.631, "c": 22.273}, "sites": [["Fe", "3a", 0, 0, 0.001], ["Ta", "3a", 0, 0, 0.2174], ["Ta", "3a", 0, 0, 0.5004], ["Ta", "3a", 0, 0, 0.7157], ["P", "9b", 0.0029, 0.2803, 0.1065], ["P", "9b", 0.0039, 0.717, 0.6092], ["O", "9b", 0.0119, 0.8229, 0.5525], ["O", "9b", 0.0169, 0.824, 0.2669], ["O", "9b", 0.0473, 0.2086, 0.7636], ["O", "9b", 0.0537, 0.21, 0.0534], ["O", "9b", 0.1512, 0.4749, 0.1185], ["O", "9b", 0.1756, 0.7179, 0.6171], ["O", "9b", 0.1614, 0.4717, 0.8309], ["O", "9b", 0.1753, 0.711, 0.3296]], "relaxed_in": "r²SCAN+U (U = 2.5 eV on Fe)", "starting_structure": "a guess, made by putting other elements into another crystal's structure, and relaxing or resizing it with learned potentials", "slab": {"atoms": 170, "thickness_A": 22.3, "surface_cell": {"a": 8.63, "b": 12.43, "gamma": 90.0}}}, "values": {"mean_surface_energy_J_per_m2": null, "ionisation_energy_eV": null, "electron_affinity_eV": null}, "ground_state": {"method": "r²SCAN+U", "program": "dft", "energy_above_hull_meV_per_atom": 0, "magnetic_order": "ferromagnetic", "kind_of_order_is_decided_in_this_method": false}, "notes_on_the_results": {"notes": ["The slab, or the cell that it's set against, may not have kept the crystal's state of spins and orbitals, since the slab has under a quarter of that cell's gap. So its figures are unreliable, and none is given as a value.", "The remaining notes are on the crystal's structure and ground state.", "The magnetic order is undecided, since the lowest states are too close to rank with confidence. The spins lie 8.6 Å or more apart and hardly couple, so they would be paramagnetic at all but the lowest temperatures."], "on_the_method": {"known_error": "None applies, since it gives no value."}}, "run_times": {"this_property": ["The learned potential PET-OMat, first guess at the structure, which DFT may not use (34 atoms): 11 s on 4 vCPUs (Intel Xeon).", "The learned potential PET-OMat, screening and relaxations of candidate slabs, 7 runs: from 8 s (at most 96 atoms) to 16 min (at most 200 atoms, 11 faces) on 16 vCPUs (AMD EPYC), summing to 33 min.", "r²SCAN+U single point, 26 runs (spin-polarised): from 37 s (34 atoms, 36 k-points) to 44 min (102 atoms, 49 k-points, cell with vacuum) on 16 vCPUs (Intel Xeon), summing to 5.8 h.", "r²SCAN+U single point, 4 runs (170 atoms, 35 k-points, spin-polarised, cell with vacuum): 32 to 55 min each on 32 vCPUs (Intel Xeon), summing to 2.7 h.", "r²SCAN+U relaxation in a fixed cell, 7 runs (spin-polarised, cell with vacuum): from 3.7 min (68 atoms, 4 k-points, 11 steps) to 28 min (102 atoms, 25 k-points, 8 steps) on 16 vCPUs (Intel Xeon), summing to 1.8 h.", "r²SCAN+U relaxation in a fixed cell (170 atoms, 15 k-points, spin-polarised, cell with vacuum, 8 steps): 27 min on 32 vCPUs (Intel Xeon).", "r²SCAN+U single point with band energies, 2 runs (spin-polarised, cell with vacuum): 31 min (170 atoms, 12 k-points, bands at 17 k-points) and 32 min (102 atoms, 49 k-points, bands at 20 k-points) on 16 vCPUs (Intel Xeon).", "r²SCAN+U single point with band energies (34 atoms, 16 k-points, bands at 1 k-point, spin-polarised): 39 s on 4 vCPUs (Intel Xeon).", "r²SCAN+U single point with band energies (170 atoms, 35 k-points, bands at 17 k-points, spin-polarised, cell with vacuum): 42 min on 32 vCPUs (Intel Xeon).", "HSE06 single point with band energies (34 atoms, 16 k-points, bands at 3 k-points, spin-polarised): 3.8 min on 16 vCPUs (Intel Xeon).", "HSE06 single point, 2 runs (spin-polarised, cell with vacuum): 13 min (102 atoms, 4 k-points) and 18 min (68 atoms, 9 k-points) on 16 vCPUs (Intel Xeon).", "HSE06 single point (102 atoms, 6 k-points, spin-polarised, cell with vacuum): 19 min on 32 vCPUs (Intel Xeon).", "Together these used 290 vCPU-hours.", "These runs were for 6 cuts of its faces together."]}}